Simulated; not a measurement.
{"formula": "CsHSeO4", "space_group": "P2_1/c", "property": "orbital make-up of the electronic states", "method": {"name": "r²SCAN, with Löwdin's projections of the states", "program": "our DFT code", "known_error": "In our tests on 61 crystals, our DFT code and VASP agreed within 0.05 eV on a centre and 1 point on a share nine times in ten, but another choice of orbitals often changes a share by 10 to 60% of itself, and typically moves a centre by 0.1 eV, or by 0.3 for an early metal's d and 0.7 for a metal's p."}, "notes": ["Our DFT code projects the states on free atoms' orbitals, made orthogonal by Löwdin's method, and our own script averages over energy, so counts and shares are approximate.", "A shell's centre is the mean energy of the middle 80% of its filled states, over all its element's atoms, and its marks are the means around their 10% and 90% points. Its count includes its share of the bonds, so a formally empty shell has one too.", "What a shell has below the lowest energy that is counted, as in the 2s bands of N, O and F, is left out, so its count can be short.", "Energies are from the valence-band top, and states are counted down to −12 eV, or −17 for Cs 5p. A shell may have gaps between its marks, so its centre is a mean and needn't be a level. Weight in a distant band can pull a mark far out, and the centre too.", "The shares of the highest filled and the lowest empty state are means over any states that are degenerate with them. Those within 0.3 eV can differ, since a flatter band nearby can outweigh that state.", "The empty d shell of Cs isn't projected on, so the other atoms' shares take in part of that weight.", "These states are calculated without spin–orbit coupling, which would split Cs 5p and Se 4p.", "The remaining notes are on the crystal's structure and ground state.", "The gap in r²SCAN is typically 20 to 30% too narrow, by our tests."], "caution": "Some of these results are doubtful; see the notes after them.", "values": {"filled_shells": {"Cs 5p": {"electrons_per_atom": 6.0, "centre_eV": -5.21, "lower_mark_eV": -5.6, "upper_mark_eV": -4.3}, "H 1s": {"electrons_per_atom": 0.4, "centre_eV": -6.92, "lower_mark_eV": -9.8, "upper_mark_eV": -3.3}, "Se 4p": {"electrons_per_atom": 1.5, "centre_eV": -4.92, "lower_mark_eV": -7.0, "upper_mark_eV": -2.9}, "O 2p": {"electrons_per_atom": 4.9, "centre_eV": -1.96, "lower_mark_eV": -6.0, "upper_mark_eV": -0.2}}, "shares_within_0.3_eV_of_the_valence_band_top_percent": {"O 2p": 98, "the rest": 2}, "shares_within_0.3_eV_of_the_conduction_band_bottom_percent": {"O 2p": 33, "H 1s": 2, "the rest": 65}, "shares_of_the_highest_filled_state_percent": {"O 2p": 98, "the rest": 2}, "shares_of_the_lowest_empty_state_percent": {"O 2p": 30, "H 1s": 2, "the rest": 68}}, "structure": {"cell": {"a": 8.008, "b": 8.534, "c": 7.765, "beta": 111.24}, "sites": [["Cs", "4e", 0.2082, 0.1285, 0.2075], ["H", "4e", 0.3915, 0.7065, 0.9656], ["Se", "4e", 0.2548, 0.627, 0.2237], ["O", "4e", 0.1097, 0.734, 0.6396], ["O", "4e", 0.1779, 0.0177, 0.8078], ["O", "4e", 0.3516, 0.5671, 0.0817], ["O", "4e", 0.4358, 0.7097, 0.4003]], "relaxed_in": "r²SCAN", "starting_structure": "a calculated one from the Materials Project"}, "ground_state": {"method": "r²SCAN", "program": "our DFT code", "energy_above_hull_meV_per_atom": 0, "magnetic_order": "none"}, "notes_on_the_results": {"notes": ["The highest energy at which Cs 5p holds most of the states is −4.97 eV, and the next band begins 0.10 eV above that.", "The rest of the states lies in shells that aren't named, such as most elements' outer s, or in no orbital, as between the atoms. At the conduction-band bottom it is so large that the named shells are a poor description. Most metals' empty p shells aren't projected on, so their neighbours' counts and shares take in part of that weight."]}, "run_times": {"this_property": ["Our DFT code, r²SCAN single point with density of states (28 atoms, 48 k-points, 448-point k-mesh for the density of states): 53 s on 16 vCPUs (AMD EPYC)."]}}